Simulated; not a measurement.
{"material": "amorphous Al₀.₆Ga₀.₄O₁.₅ on monolayer MoS₂", "family": "amorphous insulators on monolayer channels", "design": {"channel": "MoS2", "host": "Al", "guest": "Ga", "share": 0.4, "nitrogen": 0}, "what": "one cell of amorphous Al₀.₆Ga₀.₄O₁.₅", "formula": "Al30Ga20O75", "method": "Quenched from the melt with the learned potential PET-MAD, which also gave the vibrations, and relaxed with its cell in r²SCAN (our DFT code). The gap with vibrations is from one snapshot, so its difference from the gap at rest is noisy. A gap is at Γ. It passes over one filled level for every 20 anions, and up to as many empty ones that are spread over fewer than ten atoms. The optical permittivity is from r²SCAN in VASP.", "check_against_measurements": {"summary": "This method failed its check, against 20 barriers for holes by photoemission on MoS₂ and WS₂ of one or more layers. A change of insulator was 1.31 eV off (root mean square), where 0.5 was allowed and predicting no change gives 1.28. The values were 1.0 eV off, and the worst, one each of TiO₂ and ZnO, 2.5 eV. Three changes of channel on silica were 0.95 eV off, against 0.57. Six conduction edges by internal photoemission were from 0.4 eV too low to 1.4 eV too high. These figures are from before hydrogen was tethered to the anions in the melt. The channel's gap, which the barrier for electrons subtracts, is unchecked, as are the density, the permittivity and the bonds.", "properties": {}}, "caveats": ["By our own rule, a cell is partly crystallised if its cations' strongest Bragg peak is over half a perfect crystal's. Glassy ones have 0.15 to 0.4 of it, and some lie between.", "The hybrid's gaps of these glasses can miss those of real films by about 2 eV either way. Silica's is 9.9 eV against a measured 8.9 (Afanas'ev and Stesmans, 2000)."], "quench_ps": 13.8, "partly_crystallised": false, "density_g_cm3": 3.715, "optical_permittivity_zz": 2.908, "gap_ev": {"r2scan": 3.351, "hse06": 4.51, "dielectric_dependent_pbe0": 6.217, "dielectric_dependent_pbe0_with_vibrations": 5.812}, "cations": {"Al": {"anions_around": 4.467, "median_bond_angstrom": 1.8}, "Ga": {"anions_around": 4.2, "median_bond_angstrom": 1.868}}, "largest_force_left_ev_angstrom": 0.03, "structure_from_learned_potential": {"lattice_angstrom": [[11.486, 0.0, 0.0], [0.0, 11.486, 0.0], [0.0, 0.0, 11.486]], "sites_fractional": [["O", 0.9798, 0.835, 0.2363], ["O", 0.1689, 0.7622, 0.328], ["O", 0.4403, 0.6109, 0.9535], ["O", 0.7112, 0.9098, 0.7721], ["Al", 0.5901, 0.8279, 0.7209], ["O", 0.0661, 0.4928, 0.2042], ["Al", 0.3315, 0.9195, 0.0191], ["O", 0.8294, 0.3818, 0.8074], ["Al", 0.8684, 0.5332, 0.4794], ["O", 0.2364, 0.8146, 0.1041], ["O", 0.3176, 0.2223, 0.47], ["O", 0.3232, 0.6035, 0.7636], ["Al", 0.3337, 0.9615, 0.7803], ["O", 0.7114, 0.5351, 0.5058], ["Al", 0.5926, 0.3165, 0.0789], ["O", 0.9671, 0.188, 0.9248], ["Al", 0.364, 0.861, 0.576], ["Al", 0.1378, 0.4863, 0.0754], ["Al", 0.9768, 0.2718, 0.0474], ["Al", 0.7317, 0.316, 0.3194], ["Ga", 0.1445, 0.129, 0.7], ["Ga", 0.6086, 0.4222, 0.5484], ["Ga", 0.9102, 0.4837, 0.2041], ["Al", 0.3116, 0.5272, 0.9354], ["O", 0.7586, 0.8074, 0.0018], ["Al", 0.7037, 0.6893, 0.4951], ["Ga", 0.9787, 0.129, 0.3172], ["O", 0.9209, 0.5502, 0.9619], ["Al", 0.4579, 0.547, 0.6921], ["O", 0.0716, 0.816, 0.5122], ["O", 0.8331, 0.4385, 0.3402], ["Al", 0.7285, 0.0447, 0.8453], ["O", 0.3806, 0.0397, 0.9042], ["O", 0.6534, 0.8137, 0.5712], ["Ga", 0.6721, 0.3296, 0.7801], ["O", 0.6443, 0.0255, 0.9696], ["Ga", 0.9404, 0.2894, 0.476], ["Al", 0.5008, 0.0686, 0.99], ["O", 0.4506, 0.137, 0.2944], ["O", 0.0955, 0.2777, 0.7323], ["O", 0.8676, 0.3751, 0.0849], ["O", 0.6775, 0.2711, 0.1903], ["Ga", 0.0707, 0.8362, 0.0978], ["Al", 0.6089, 0.8593, 0.0142], ["O", 0.5296, 0.4561, 0.1277], ["O", 0.373, 0.9836, 0.4816], ["O", 0.0742, 0.5037, 0.7718], ["O", 0.1075, 0.0078, 0.8035], ["O", 0.1186, 0.0285, 0.296], ["O", 0.7041, 0.3062, 0.6089], ["O", 0.8523, 0.668, 0.5661], ["Al", 0.1443, 0.0884, 0.1556], ["Ga", 0.9419, 0.3339, 0.7058], ["O", 0.0839, 0.0423, 0.5803], ["O", 0.7143, 0.5698, 0.9904], ["O", 0.5522, 0.8071, 0.8829], ["O", 0.776, 0.782, 0.3785], ["O", 0.5854, 0.737, 0.1265], ["O", 0.4773, 0.2058, 0.0634], ["Ga", 0.7202, 0.9191, 0.4602], ["O", 0.843, 0.2165, 0.3701], ["Ga", 0.1765, 0.6, 0.6851], ["Al", 0.0956, 0.8982, 0.6549], ["Ga", 0.5707, 0.5934, 0.0481], ["O", 0.9306, 0.9049, 0.6571], ["Ga", 0.2963, 0.7529, 0.2405], ["O", 0.3701, 0.6107, 0.2834], ["O", 0.5971, 0.3376, 0.4026], ["Al", 0.9211, 0.0399, 0.5697], ["O", 0.4595, 0.5041, 0.5406], ["O", 0.6685, 0.158, 0.7625], ["O", 0.9646, 0.6217, 0.3839], ["O", 0.2473, 0.8841, 0.6696], ["O", 0.5201, 0.1636, 0.5366], ["O", 0.9178, 0.196, 0.6106], ["O", 0.0089, 0.1772, 0.1648], ["Ga", 0.5723, 0.7851, 0.2774], ["O", 0.355, 0.7308, 0.5111], ["Al", 0.8028, 0.4426, 0.9545], ["Al", 0.8376, 0.6713, 0.0243], ["Al", 0.2252, 0.2719, 0.3557], ["Ga", 0.0619, 0.8994, 0.3708], ["O", 0.4809, 0.9355, 0.0735], ["O", 0.665, 0.3455, 0.946], ["O", 0.4184, 0.8456, 0.2821], ["Al", 0.9234, 0.7502, 0.6671], ["Ga", 0.1522, 0.376, 0.8459], ["O", 0.0758, 0.2545, 0.3956], ["Al", 0.8908, 0.7244, 0.2922], ["O", 0.5794, 0.6743, 0.3906], ["O", 0.1674, 0.5915, 0.9619], ["Al", 0.3748, 0.1156, 0.5629], ["O", 0.0755, 0.991, 0.047], ["O", 0.9282, 0.0008, 0.4141], ["O", 0.305, 0.1049, 0.6955], ["Al", 0.4258, 0.7254, 0.8466], ["Ga", 0.0277, 0.6373, 0.8765], ["O", 0.9375, 0.422, 0.5625], ["Al", 0.8202, 0.8464, 0.8661], ["O", 0.9833, 0.7572, 0.9923], ["O", 0.8466, 0.6346, 0.1771], ["Ga", 0.3892, 0.4688, 0.2087], ["O", 0.1756, 0.5615, 0.5339], ["O", 0.8699, 0.9899, 0.8864], ["Ga", 0.4571, 0.9865, 0.3461], ["O", 0.0743, 0.728, 0.7238], ["Al", 0.4636, 0.2568, 0.4007], ["O", 0.2311, 0.2194, 0.2109], ["O", 0.7528, 0.0457, 0.5516], ["O", 0.5608, 0.4344, 0.72], ["Al", 0.6617, 0.1592, 0.6039], ["O", 0.5176, 0.6854, 0.7168], ["O", 0.321, 0.8343, 0.8844], ["Al", 0.0085, 0.0444, 0.9165], ["Al", 0.3671, 0.1638, 0.166], ["O", 0.2891, 0.0436, 0.1108], ["O", 0.6116, 0.9359, 0.3411], ["O", 0.364, 0.3597, 0.321], ["Ga", 0.1113, 0.6704, 0.4448], ["O", 0.8667, 0.7179, 0.8046], ["O", 0.0955, 0.3601, 0.9981], ["O", 0.4612, 0.9138, 0.6887], ["O", 0.2912, 0.4731, 0.0876], ["O", 0.3052, 0.3972, 0.8579], ["Ga", 0.433, 0.6225, 0.4357]]}, "structure_after_r2scan": {"lattice_angstrom": [[11.37, 0.249, -0.117], [0.249, 11.573, -0.036], [-0.117, -0.036, 11.57]], "sites_fractional": [["O", 0.9823, 0.8298, 0.2316], ["O", 0.1677, 0.6807, 0.2795], ["O", 0.4245, 0.6185, 0.9621], ["O", 0.7239, 0.8899, 0.7835], ["Al", 0.5932, 0.8229, 0.732], ["O", 0.0619, 0.461, 0.2103], ["Al", 0.3332, 0.9252, 0.0187], ["O", 0.8213, 0.385, 0.8111], ["Al", 0.8682, 0.5306, 0.4823], ["O", 0.2408, 0.8231, 0.1041], ["O", 0.3167, 0.2257, 0.4696], ["O", 0.3213, 0.609, 0.7612], ["Al", 0.3207, 0.9686, 0.7833], ["O", 0.7099, 0.5356, 0.5154], ["Al", 0.592, 0.3129, 0.0804], ["O", 0.9549, 0.1919, 0.9253], ["Al", 0.3725, 0.8644, 0.5791], ["Al", 0.1353, 0.4773, 0.0852], ["Al", 0.9737, 0.2779, 0.0443], ["Al", 0.7273, 0.3208, 0.3232], ["Ga", 0.1408, 0.1291, 0.7017], ["Ga", 0.6101, 0.4239, 0.5533], ["Ga", 0.9054, 0.4783, 0.2124], ["Al", 0.3031, 0.5287, 0.9463], ["O", 0.7637, 0.8028, 0.0063], ["Al", 0.7059, 0.6905, 0.5004], ["Ga", 0.9804, 0.1437, 0.3117], ["O", 0.9037, 0.5571, 0.9683], ["Al", 0.4558, 0.5512, 0.6915], ["O", 0.1053, 0.8192, 0.4661], ["O", 0.8229, 0.4438, 0.3433], ["Al", 0.734, 0.0298, 0.8436], ["O", 0.3819, 0.041, 0.9052], ["O", 0.6507, 0.8137, 0.5776], ["Ga", 0.6661, 0.3238, 0.7846], ["O", 0.6476, 0.0181, 0.9661], ["Ga", 0.9453, 0.2875, 0.4827], ["Al", 0.5034, 0.0677, 0.9903], ["O", 0.4513, 0.1384, 0.2969], ["O", 0.0873, 0.2818, 0.7341], ["O", 0.8604, 0.3794, 0.0856], ["O", 0.6778, 0.2709, 0.1947], ["Ga", 0.0751, 0.8398, 0.0922], ["Al", 0.6114, 0.8574, 0.0133], ["O", 0.5268, 0.4519, 0.1286], ["O", 0.3787, 0.9874, 0.4864], ["O", 0.0759, 0.5203, 0.7744], ["O", 0.1347, 0.0324, 0.826], ["O", 0.1226, 0.033, 0.2909], ["O", 0.7041, 0.3031, 0.6171], ["O", 0.8534, 0.6641, 0.5667], ["Al", 0.1466, 0.0939, 0.1548], ["Ga", 0.9269, 0.3258, 0.7086], ["O", 0.0821, 0.0389, 0.5837], ["O", 0.6952, 0.5646, 0.9959], ["O", 0.5509, 0.7992, 0.8884], ["O", 0.7844, 0.7871, 0.3874], ["O", 0.5905, 0.7358, 0.1285], ["O", 0.4793, 0.2037, 0.0661], ["Ga", 0.7105, 0.9151, 0.4668], ["O", 0.8452, 0.2257, 0.3734], ["Ga", 0.1761, 0.6022, 0.6777], ["Al", 0.1036, 0.8811, 0.612], ["Ga", 0.5533, 0.5935, 0.059], ["O", 0.9351, 0.8972, 0.6224], ["Ga", 0.2966, 0.7462, 0.2363], ["O", 0.4013, 0.6145, 0.2749], ["O", 0.5953, 0.3375, 0.4084], ["Al", 0.9199, 0.0402, 0.5605], ["O", 0.4618, 0.5121, 0.5402], ["O", 0.6747, 0.1494, 0.7633], ["O", 0.9644, 0.6144, 0.3864], ["O", 0.2488, 0.8895, 0.664], ["O", 0.5202, 0.1673, 0.5407], ["O", 0.9157, 0.1921, 0.611], ["O", 0.0095, 0.1864, 0.1618], ["Ga", 0.5661, 0.7863, 0.2764], ["O", 0.3579, 0.7411, 0.5011], ["Al", 0.7916, 0.4419, 0.9565], ["Al", 0.808, 0.6592, 0.0396], ["Al", 0.2247, 0.28, 0.3549], ["Ga", 0.0487, 0.9142, 0.3534], ["O", 0.4859, 0.9371, 0.0749], ["O", 0.6604, 0.3409, 0.9478], ["O", 0.4088, 0.8481, 0.2809], ["Al", 0.9258, 0.7509, 0.6604], ["Ga", 0.1478, 0.3818, 0.8425], ["O", 0.0773, 0.2569, 0.3969], ["Al", 0.8946, 0.724, 0.2973], ["O", 0.5881, 0.681, 0.3919], ["O", 0.1556, 0.5894, 0.9789], ["Al", 0.375, 0.1202, 0.5648], ["O", 0.0732, 0.9964, 0.0529], ["O", 0.9301, 0.017, 0.4041], ["O", 0.3039, 0.1103, 0.6935], ["Al", 0.4198, 0.727, 0.8471], ["Ga", 0.0167, 0.6312, 0.8879], ["O", 0.9341, 0.4179, 0.5693], ["Al", 0.8533, 0.8364, 0.8864], ["O", 0.9896, 0.7758, 0.9765], ["O", 0.8443, 0.6333, 0.1855], ["Ga", 0.3906, 0.4675, 0.2158], ["O", 0.1837, 0.5554, 0.5289], ["O", 0.884, 0.9851, 0.8809], ["Ga", 0.4482, 0.9875, 0.3457], ["O", 0.0823, 0.7373, 0.6764], ["Al", 0.4634, 0.2568, 0.4057], ["O", 0.2307, 0.2236, 0.2127], ["O", 0.752, 0.0444, 0.5475], ["O", 0.555, 0.4326, 0.7227], ["Al", 0.6633, 0.1584, 0.6071], ["O", 0.5171, 0.6846, 0.7205], ["O", 0.3165, 0.8409, 0.8852], ["Al", 0.0152, 0.0526, 0.919], ["Al", 0.3686, 0.1675, 0.1665], ["O", 0.2919, 0.05, 0.1095], ["O", 0.6045, 0.9326, 0.3434], ["O", 0.3615, 0.363, 0.3261], ["Ga", 0.1224, 0.6563, 0.4251], ["O", 0.8902, 0.7156, 0.7996], ["O", 0.0891, 0.3636, 0.9923], ["O", 0.4625, 0.9135, 0.6976], ["O", 0.2902, 0.4667, 0.0941], ["O", 0.3004, 0.4042, 0.8626], ["Ga", 0.4428, 0.6289, 0.4344]]}, "run_times": ["r²SCAN and HSE06 on the channel in our DFT code, 2 runs (3 to 12 atoms): 8 to 30 s each on 16 vCPUs (AMD EPYC, Intel Xeon).", "melt, quench and vibrations of the glass with PET-MAD, 6 runs (125 atoms): 2,132 to 4,314 s each on 4 vCPUs (AMD EPYC).", "r²SCAN relaxation of the glass in our DFT code, 6 runs (125 atoms): 94 to 353 s each on 16 vCPUs (AMD EPYC, Intel Xeon).", "levels of the glass in our DFT code, once with HSE06 and twice with dielectric-dependent PBE0, 6 runs (125 atoms): 272 to 484 s each on 16 vCPUs (AMD EPYC, Intel Xeon).", "melt and quench of the film with PET-MAD, 16 runs (147 atoms): 997 to 3,388 s each on 4 vCPUs (AMD EPYC, Intel Xeon).", "relaxation of the sheet on the film with PET-MAD and D3, 16 runs (183 atoms): 475 to 765 s each on 4 vCPUs (AMD EPYC).", "r²SCAN+rVV10 relaxation of the stack in our DFT code, 16 runs (183 atoms): 52 to 253 s each on 16 vCPUs (AMD EPYC, Intel Xeon)."]}